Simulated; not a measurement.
{"formula": "C10H12AgAsF6N4", "space_group": "C2/c", "property": "effective masses", "method": {"name": "r²SCAN+rVV10 without spin–orbit coupling or phonons, as the bare bands' conductivity masses, averaged over each edge's carriers at 300 K", "program": "The DFT code and BoltzTraP2 26.3.1"}, "notes": ["A carrier's mass is the harmonic mean over directions.", "The distance to the next band is the least at one k-point, among the states within 0.1 eV of the edge.", "Coordinates of k are in the reciprocal axes of the conventional cell.", "The remaining notes are on the crystal's structure and ground state.", "r²SCAN+rVV10 puts Cu's and Ag's filled d levels too high, so such a compound's gap is typically 0.6 to 1.1 eV too narrow, and can close."], "structure": {"cell": {"a": 11.156, "b": 12.292, "c": 10.032, "beta": 103.02}, "sites": [["Ag", "4e", 0, 0.0647, 0.25], ["C", "8f", 0.0964, 0.3714, 0.4491], ["C", "8f", 0.1097, 0.3988, 0.5868], ["C", "8f", 0.1858, 0.1066, 0.5233], ["C", "8f", 0.1983, 0.3689, 0.3934], ["C", "8f", 0.2259, 0.4216, 0.6622], ["As", "4c", 0.25, 0.25, 0], ["N", "8f", 0.0833, 0.1049, 0.5769], ["N", "8f", 0.1729, 0.0815, 0.3902], ["H", "8f", 0.0018, 0.1136, 0.5087], ["H", "8f", 0.0063, 0.3515, 0.3872], ["H", "8f", 0.0314, 0.4018, 0.6336], ["H", "8f", 0.0894, 0.1507, 0.6619], ["H", "8f", 0.1921, 0.3467, 0.2876], ["H", "8f", 0.2415, 0.4423, 0.7695], ["F", "8f", 0.1456, 0.2014, 0.8554], ["F", "8f", 0.1471, 0.2143, 0.1005], ["F", "8f", 0.1832, 0.3773, 0.9737]], "relaxed_in": "r²SCAN+rVV10", "starting_structure": "a measured one from the Crystallography Open Database"}, "values": {"electron_mass_mₑ": 3.8, "electron_masses_by_direction_mₑ": {"at 14° from [101]": 2.0, "at 7° from [10−1]": 4.3, "along b": 15}, "electron_density_of_states_mass_mₑ": 4.1, "effective_density_of_conduction_states_at_300_K_per_cm3": 2.1e+20, "conduction_bottom_at": "Γ", "distance_to_the_next_conduction_band_eV": 0.05, "hole_mass_mₑ": 5.4, "hole_masses_by_direction_mₑ": {"along [10−1]": 2.5, "at 7° from [101]": 10, "along b": 16}, "hole_density_of_states_mass_mₑ": 8.2, "effective_density_of_valence_states_at_300_K_per_cm3": 5.9e+20, "valence_top_at": "near k = (0.33, 0.07, −0.5)", "distance_to_the_next_valence_band_eV": 0.0}, "ground_state": {"method": "r²SCAN+rVV10", "program": "dft", "energy_above_hull_meV_per_atom": 196, "magnetic_order": "none"}, "notes_on_the_results": {"notes": ["The remaining notes are on the crystal's structure and ground state.", "Its volume ends 8% smaller than in the measured structure from which it began. The calculation leaves out thermal and zero-point expansion."], "on_the_method": {"known_error": "We have no test on crystals of molecules or on bands as narrow as its electrons' and holes', whose masses depend strongly on the functional, and whose real carriers often hop as small polarons."}}, "run_times": {"this_property": ["r²SCAN+rVV10 single point with band energies, 6 runs (68 atoms, 18 k-points): from 17 s (bands at 1 k-point) to 2.5 min (bands at 320 k-points) on 16 vCPUs (Intel Xeon), summing to 8.1 min.", "BoltzTraP2, band interpolation and Boltzmann transport (68 atoms, 9 bands, 488 irreducible k-points): 4 s on 4 vCPUs (Intel Xeon).", "Together these used 2.2 vCPU-hours."]}}